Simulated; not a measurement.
{"material": "amorphous SiO₂/largely crystalline HfO₂ with an oxide layer of 75% Zr and 25% Lu", "family": "dipole layers between amorphous silica and largely crystalline hafnia", "design": {"dopant": "Zr", "codopant": "Lu", "share": 25}, "added_cations_1e14_per_cm2": {"Lu": 1.81, "Zr": 5.44}, "method": "Learned potentials made this structure. NEP89 quenched the two films, and PET-MAD relaxed them, and then, with every mass set to 25 u, melted the middle of the stack at 5000 K, held it at 3200 K for 4.5 ps, cooled it to 1400 K in 9 ps and then to 100 K, and relaxed it. r²SCAN at 500 eV (PAW, Γ point, dipole correction) then relaxed it for up to 12 steps, towards 0.12 eV/Å. Atoms tagged 0 stayed where the potentials put them, and those tagged 2 moved as one body. The undoped stacks' and crystalline oxides' values were calculated beforehand in the DFT code, with the same PAW files. A threshold shift is the vacuum step of a blank, which is the same stack with a layer of HfO₂, less this stack's.", "check_against_measurements": "This method missed its check: for six elements, differences between mean shifts were 0.32 V off, where 0.25 was allowed and predicting no change gives 0.44. That supports a large change's direction, and not its size. The other quantities are unchecked. No measured shift was compared for Lu. No measured shift was compared for Zr.", "limits": "There is no silicon channel, gate metal or fixed charge, and the layer was put at the interface by hand. The potentials have no explicit long-range electrostatics. PET-MAD's energies favour large dipoles more than r²SCAN's do, so it probably exaggerates differences between layers. The slab's free faces can set its gap. The melt's height is fixed by an assumed volume for each oxide, which the added thickness mostly repeats.", "note": "This is one small glass. Its step scatters from glass to glass by 0.6 to 1.2 V, depending on the layer, so only the mean of many is a prediction. A state's shares are as the DFT code divides it among the atoms, and another division would give other shares.", "zero_of_the_shifts": "The blank only adds HfO₂ to HfO₂, which should shift nothing, yet its vacuum step lies 0.26 ± 0.05 V from that of the stack with no layer, for an unknown cause. So the zero of these shifts is unsure by about that much, and those from the blank were mostly more negative than the measured ones. This layer's mean shift is negative from the blank and positive from the stack with no layer, so the calculation doesn't show which way it moves a threshold.", "threshold_shift_of_all_cells_V": {"mean": -0.093, "standard_error": 0.061, "cells": 127, "mean_from_the_stack_with_no_layer": 0.165}, "r2SCAN": {"vacuum_step_hafnia_less_silica_eV": -1.509, "slab_gap_eV": 3.864, "highest_filled_state_shares": {"O": 0.94, "Si": 0.0, "Hf": 0.06, "Zr": 0.0, "Lu": 0.0}, "lowest_empty_state_shares": {"O": 0.41, "Si": 0.0, "Hf": 0.38, "Zr": 0.2, "Lu": 0.01}, "threshold_shift_V": -0.166, "largest_force_left_eV_per_angstrom": 0.141, "dopants": {"Lu": {"effective_coordination_number": 4.66, "oxygen_bond_angstrom": 2.147, "share_of_its_oxygens_on_Si": 0.5, "share_of_its_oxygens_on_Hf": 0.5}, "Zr": {"effective_coordination_number": 4.74, "oxygen_bond_angstrom": 2.051, "share_of_its_oxygens_on_Si": 0.24, "share_of_its_oxygens_on_Hf": 0.72}}, "Si_O_Si_bridges": 43, "oxygens_on_one_Si": 10, "O_O_bonds": 0}, "structure_from_the_learned_potentials": {"cell_angstrom": [10.5, 10.5, 29.0], "elements": "O O O Si O O O Si Si Si O O O O Si O O O O O O O O O O Si Si O O O Si Si O Si O O Si O O O Si Si Si O Si O O Si O O O O O O O O Si O Si O O Si Si O Si O Si Si O Si O O O Hf O O Hf O O Hf O O O Hf O O Hf Hf Hf O O Hf Hf O O O Hf Hf O O O O O O O Hf O Hf Hf Hf O O O O O O O Hf O O Hf O O Hf O Hf O O O Hf Hf O Hf O O O O O O O O Hf Hf O Zr Zr O Zr O O O O O O O O Lu Zr Lu O O O O O Zr O Zr", "tags": "10011101101011011000001010011010111000100000101001110010001011000011011122122111111212222111221121222212211112121222111122112111111121211222212111111111111111111111111", "positions_angstrom": [[7.161, 4.178, 11.302], [8.244, 7.063, 5.004], [1.873, 1.411, 6.823], [1.668, 4.464, 13.109], [3.559, 7.907, 11.407], [2.197, 6.211, 10.053], [1.326, 9.439, 7.092], [7.238, 5.775, 10.794], [9.93, 2.621, 9.464], [7.905, 9.722, 8.299], [6.496, 1.404, 11.422], [9.821, 8.393, 6.282], [8.518, 6.555, 11.288], [2.031, 3.116, 12.323], [4.308, 3.884, 6.212], [3.143, 1.148, 11.125], [6.156, 2.865, 9.323], [9.495, 9.501, 8.629], [7.973, 9.884, 5.088], [5.726, 4.216, 5.489], [7.394, 2.097, 5.356], [3.8, 10.243, 7.317], [8.01, 9.908, 12.256], [7.485, 3.846, 7.405], [7.29, 5.743, 9.158], [7.238, 3.66, 5.792], [0.405, 1.994, 6.572], [9.5, 4.211, 9.232], [5.205, 4.019, 17.883], [1.698, 5.361, 7.559], [5.109, 7.86, 11.862], [2.68, 9.256, 7.94], [4.045, 3.591, 10.608], [1.746, 0.596, 10.493], [0.766, 1.888, 10.12], [7.784, 0.582, 7.418], [1.443, 4.853, 6.028], [3.001, 4.612, 5.518], [1.794, 0.678, 14.412], [8.394, 4.509, 5.014], [8.338, 4.94, 8.263], [3.43, 1.327, 7.212], [1.965, 6.646, 8.498], [0.536, 7.417, 8.555], [6.828, 10.316, 11.224], [4.382, 4.26, 7.816], [8.606, 2.095, 10.248], [0.031, 8.687, 7.684], [7.431, 8.528, 7.26], [2.198, 9.959, 9.382], [1.014, 10.335, 11.718], [5.576, 9.377, 11.575], [0.649, 3.451, 5.935], [0.347, 5.81, 5.225], [7.149, 9.91, 9.686], [4.195, 2.248, 6.125], [9.213, 5.822, 5.54], [9.158, 5.789, 7.167], [7.123, 2.69, 10.615], [9.852, 1.128, 5.692], [5.158, 7.602, 13.441], [3.486, 2.581, 11.778], [8.248, 0.815, 5.864], [3.086, 7.684, 7.879], [8.273, 8.459, 5.845], [10.147, 2.132, 7.967], [2.345, 6.87, 11.534], [4.604, 3.233, 9.103], [3.798, 1.894, 8.684], [8.43, 9.981, 13.819], [1.122, 7.66, 12.263], [5.882, 6.632, 11.134], [9.171, 1.072, 21.721], [5.247, 9.908, 22.421], [9.203, 10.279, 19.665], [3.973, 2.766, 23.619], [5.446, 6.229, 22.109], [3.366, 8.625, 18.943], [9.452, 8.018, 21.216], [1.395, 3.08, 18.167], [8.562, 4.186, 16.05], [10.068, 7.397, 18.111], [5.439, 5.722, 15.588], [2.867, 7.791, 23.365], [5.046, 6.243, 19.824], [1.079, 4.442, 21.926], [5.34, 2.696, 22.079], [7.8, 1.029, 23.257], [0.409, 6.438, 21.909], [7.888, 2.373, 19.063], [3.058, 2.642, 16.822], [7.359, 0.598, 19.667], [2.626, 4.445, 23.228], [3.428, 9.746, 23.814], [8.817, 3.671, 21.477], [7.145, 7.027, 21.034], [0.008, 2.64, 22.186], [3.078, 0.002, 19.861], [6.046, 8.177, 22.91], [6.895, 6.016, 23.606], [3.833, 4.349, 21.583], [6.361, 4.414, 21.702], [5.273, 8.475, 17.046], [8.761, 9.55, 23.219], [1.172, 8.386, 22.456], [9.136, 3.937, 19.486], [7.816, 7.168, 16.509], [6.557, 7.135, 14.724], [4.253, 4.404, 19.592], [8.022, 7.65, 22.78], [6.604, 0.489, 17.786], [9.169, 2.699, 23.738], [6.42, 2.648, 16.19], [1.496, 2.775, 23.791], [1.597, 6.2, 23.67], [1.151, 0.783, 22.25], [5.398, 9.767, 20.298], [8.555, 7.072, 19.516], [8.012, 6.184, 14.047], [9.072, 10.22, 16.932], [10.258, 9.879, 21.657], [3.9, 7.819, 21.707], [1.827, 1.257, 19.02], [4.97, 1.956, 17.472], [6.184, 0.086, 23.996], [9.533, 5.877, 16.614], [1.158, 9.51, 19.907], [0.233, 2.862, 19.949], [9.674, 5.689, 20.346], [5.273, 8.095, 19.164], [0.169, 0.11, 18.2], [7.273, 8.606, 18.853], [7.933, 4.342, 23.104], [4.9, 2.422, 19.805], [6.464, 0.968, 21.692], [1.644, 6.693, 20.322], [0.435, 6.448, 15.289], [6.694, 2.781, 23.587], [9.325, 6.075, 23.116], [3.85, 0.97, 21.743], [4.052, 6.057, 23.628], [1.548, 7.647, 18.708], [2.726, 1.165, 23.389], [2.529, 4.508, 18.868], [1.211, 9.497, 13.447], [3.058, 2.102, 14.783], [2.687, 5.72, 12.678], [6.64, 4.63, 16.691], [8.614, 0.949, 14.393], [2.619, 6.858, 17.098], [7.288, 9.182, 14.76], [0.173, 4.869, 12.885], [10.486, 1.869, 17.201], [1.526, 9.482, 17.239], [4.277, 0.65, 15.708], [2.634, 8.424, 14.772], [8.533, 1.93, 16.191], [7.398, 9.212, 16.882], [9.692, 6.679, 12.916], [7.9, 5.404, 18.402], [9.799, 9.038, 13.88], [2.216, 4.253, 14.667], [4.264, 2.44, 13.194], [10.466, 4.562, 17.855], [2.407, 6.437, 15.253], [3.999, 0.299, 18.15], [3.477, 9.475, 16.563]]}, "structure_after_r2SCAN": {"cell_angstrom": [10.5, 10.5, 29.0], "elements": "O O O Si O O O Si Si Si O O O O Si O O O O O O O O O O Si Si O O O Si Si O Si O O Si O O O Si Si Si O Si O O Si O O O O O O O O Si O Si O O Si Si O Si O Si Si O Si O O O Hf O O Hf O O Hf O O O Hf O O Hf Hf Hf O O Hf Hf O O O Hf Hf O O O O O O O Hf O Hf Hf Hf O O O O O O O Hf O O Hf O O Hf O Hf O O O Hf Hf O Hf O O O O O O O O Hf Hf O Zr Zr O Zr O O O O O O O O Lu Zr Lu O O O O O Zr O Zr", "tags": "10011101101011011000001010011010111000100000101001110010001011000011011122122111111212222111221121222212211112121222111122112111111121211222212111111111111111111111111", "positions_angstrom": [[7.048, 4.133, 11.292], [8.244, 7.063, 5.004], [1.873, 1.411, 6.823], [1.58, 4.412, 13.06], [3.474, 7.919, 11.563], [2.219, 6.206, 10.043], [1.326, 9.439, 7.092], [7.057, 5.731, 10.807], [9.911, 2.606, 9.464], [7.905, 9.722, 8.299], [6.452, 1.358, 11.401], [9.821, 8.393, 6.282], [8.142, 6.57, 11.605], [1.981, 3.066, 12.288], [4.308, 3.884, 6.212], [3.142, 1.146, 11.109], [6.139, 2.838, 9.295], [9.495, 9.501, 8.629], [7.973, 9.884, 5.088], [5.726, 4.216, 5.489], [7.394, 2.097, 5.356], [3.8, 10.243, 7.317], [7.961, 9.832, 12.201], [7.485, 3.846, 7.405], [7.351, 5.767, 9.2], [7.238, 3.66, 5.792], [0.405, 1.994, 6.572], [9.496, 4.203, 9.238], [4.978, 3.986, 17.728], [1.698, 5.361, 7.559], [5.073, 7.8, 11.806], [2.68, 9.256, 7.94], [4.022, 3.596, 10.596], [1.74, 0.58, 10.498], [0.735, 1.855, 10.13], [7.784, 0.582, 7.418], [1.443, 4.853, 6.028], [3.001, 4.612, 5.518], [1.842, 0.505, 14.489], [8.394, 4.509, 5.014], [8.338, 4.94, 8.263], [3.43, 1.327, 7.212], [1.965, 6.646, 8.498], [0.536, 7.417, 8.555], [6.775, 10.269, 11.195], [4.382, 4.26, 7.816], [8.575, 2.092, 10.238], [0.031, 8.687, 7.684], [7.431, 8.528, 7.26], [2.196, 9.944, 9.388], [1.042, 10.31, 11.739], [5.519, 9.316, 11.487], [0.649, 3.451, 5.935], [0.347, 5.81, 5.225], [7.123, 9.9, 9.661], [4.195, 2.248, 6.125], [9.213, 5.822, 5.54], [9.158, 5.789, 7.167], [7.079, 2.645, 10.601], [9.852, 1.128, 5.692], [5.366, 7.486, 13.344], [3.466, 2.58, 11.763], [8.248, 0.815, 5.864], [3.086, 7.684, 7.879], [8.273, 8.459, 5.845], [10.147, 2.132, 7.967], [2.301, 6.835, 11.535], [4.593, 3.23, 9.097], [3.798, 1.894, 8.684], [8.424, 9.962, 13.748], [1.03, 7.599, 12.188], [5.628, 6.536, 10.936], [8.958, 1.1, 21.616], [5.035, 9.936, 22.317], [9.072, 10.356, 19.565], [3.761, 2.794, 23.514], [5.234, 6.257, 22.004], [3.169, 8.635, 18.74], [9.232, 8.068, 21.098], [1.248, 3.099, 18.082], [8.485, 4.18, 16.01], [9.917, 7.419, 18.018], [5.537, 5.71, 15.551], [2.654, 7.819, 23.261], [4.873, 6.289, 19.696], [0.866, 4.47, 21.821], [5.128, 2.723, 21.974], [7.588, 1.057, 23.152], [0.197, 6.466, 21.804], [7.788, 2.484, 18.879], [2.896, 2.635, 16.732], [7.28, 0.8, 19.637], [2.414, 4.472, 23.124], [3.215, 9.774, 23.709], [8.615, 3.703, 21.359], [6.959, 7.031, 20.94], [-0.204, 2.668, 22.081], [2.869, -0.044, 19.776], [5.834, 8.205, 22.806], [6.683, 6.044, 23.501], [3.621, 4.377, 21.478], [6.149, 4.442, 21.597], [5.099, 8.564, 16.906], [8.548, 9.578, 23.114], [0.96, 8.414, 22.351], [9.039, 4.036, 19.365], [7.702, 7.388, 16.614], [6.635, 7.153, 14.782], [4.161, 4.425, 19.505], [7.809, 7.678, 22.676], [6.338, 0.5, 17.921], [8.957, 2.726, 23.634], [6.412, 2.536, 16.206], [1.283, 2.802, 23.686], [1.385, 6.228, 23.565], [0.938, 0.811, 22.146], [5.031, 9.765, 20.224], [8.344, 7.143, 19.377], [8.307, 6.254, 14.481], [8.821, 10.417, 16.882], [10.046, 9.907, 21.552], [3.688, 7.847, 21.602], [1.62, 1.26, 18.964], [4.841, 1.934, 17.419], [5.972, 0.114, 23.892], [9.37, 5.993, 16.434], [0.981, 9.474, 19.782], [0.063, 2.89, 19.852], [9.468, 5.764, 20.244], [5.069, 8.146, 19.056], [0.033, 0.125, 18.076], [7.055, 8.685, 18.825], [7.72, 4.37, 22.999], [4.867, 2.475, 19.768], [6.252, 0.995, 21.587], [1.472, 6.689, 20.24], [0.396, 6.46, 15.191], [6.482, 2.809, 23.482], [9.113, 6.103, 23.012], [3.638, 0.997, 21.638], [3.839, 6.085, 23.523], [1.381, 7.602, 18.614], [2.514, 1.193, 23.285], [2.416, 4.439, 18.864], [1.209, 9.404, 13.434], [2.974, 2.087, 14.748], [2.609, 5.659, 12.648], [6.582, 4.507, 16.701], [8.711, 0.959, 14.185], [2.484, 6.7, 17.093], [7.262, 9.25, 14.722], [0.081, 4.794, 12.801], [10.46, 1.866, 17.015], [1.33, 9.467, 17.086], [4.268, 0.721, 15.663], [2.619, 8.316, 14.717], [8.574, 1.994, 15.963], [7.16, 9.374, 16.863], [9.68, 6.653, 12.935], [7.726, 5.433, 18.301], [9.771, 8.986, 13.831], [2.1, 4.206, 14.621], [4.228, 2.472, 13.186], [10.35, 4.618, 17.734], [2.351, 6.348, 15.249], [3.741, 0.352, 18.056], [3.296, 9.569, 16.445]]}, "run_times": ["melt and quench of 2 cells with the learned potential PET-MAD, 64 runs (167 atoms): 2,313 to 8,141 s each on 4 vCPUs (AMD EPYC, Intel Xeon).", "r²SCAN relaxation, 128 runs (167 atoms): 123 to 738 s each on 16 vCPUs (AMD EPYC, Intel Xeon).", "HSE06 single point, 4 runs (167 atoms): 659 to 696 s each on 16 vCPUs (AMD EPYC)."]}